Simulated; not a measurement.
{"material": "amorphous Al₆₉Zr₁₄Si₁₁Ta₆ oxide", "family": "amorphous high-κ oxides", "design": {"base": "Al", "second": "Zr", "second_percent": 14, "third": "Ta", "third_percent": 6, "fourth": "Si", "fourth_percent": 11, "nitrogen": 0}, "nominal_atomic_percent": {"Al": 25.7, "O": 62.76, "Si": 4.1, "Ta": 2.23, "Zr": 5.21}, "method": "The learned potential PET-MAD-S 1.6 cooled 6 melts of about 100 atoms (starting temperature 3000 to 3700 K) at 67 to 81 K/ps, with its pressure corrected to DFT's, to 45% of their starting temperature, and then to 300 K in a few ps. r²SCAN+rVV10 then relaxed each glass's atoms and volume at 0 K. Springs kept the hot anions from pairing. So fast a quench leaves more disorder than a real glass has, and the composition may really crystallise or unmix. VASP then calculated the cells in r²SCAN+rVV10 at one k-point, without spin. A cell counts as relaxed if no force is over 0.15 eV/Å. A learned potential proposes how the ions follow a strain or a field, and directions in which it slides are pinned. That can leave one cell's modulus a fifth too high. The moduli are Voigt's averages, an upper bound. Neighbours are counted within 1.32 times the cation's usual distance to its three nearest anions, and their means are over the cations. The mean bond length averages each kind of bond's median. The formation energy is from the elements' crystals and molecules, whose runs had their own cutoff and k-meshes, with no correction. The electrons' responses are plain r²SCAN's. The spectrum is of independent electrons on a finer mesh, with the empty bands raised by HSE06's shift. Tauc's line is fitted where α is 30,000 to 200,000 per cm, and no gap is given where it ends well below the cells' lowest transitions. The index is at 633 nm, from ε∞ in a finite field, with that spectrum's dispersion.", "check_against_measurements": {"summary": "Against measurements on dense films and bulk glasses of oxides and oxynitrides, this method's mean error, and its root-mean-square error in a change, were: density 1% low and 5% (45 cases); Young's modulus 18% low and 21% (29 cases); index 1% high and 3% (34 cases); dielectric constant κ 3% low and 37% (76 cases); Tauc gap 13% low and 23% (31 cases, and 1 with no value). Over amorphous materials of all sorts, they were 1% high and 2% for 50 bond lengths, and 1% high and 13% for 53 coordination numbers. No formation energy or thermal conductivity was compared.", "properties": {"density": {"bar": "met", "least_change_taken_as_resolved": "12%"}, "Young's modulus": {"bar": "missed, with an error in a change of 21% (23% among films), against a bar of 11% and 64% for predicting no change", "least_change_taken_as_resolved": "26%"}, "refractive index": {"bar": "missed, with an error in a change of 4.1% among films, against a bar of 3.5% and 19% for predicting no change", "least_change_taken_as_resolved": "7%"}, "dielectric constant κ": {"bar": "missed, with an error in a change of 37% (45% among films), against a bar of 15% and 90% for predicting no change", "least_change_taken_as_resolved": "57%"}, "Tauc gap": {"bar": "missed, with an error in a change of 23%, against a bar of 9% and 39% for predicting no change", "least_change_taken_as_resolved": "26%"}, "mean bond length": {"bar": "missed, with an error in a change of 2.7% among films, against a bar of 2% and 22% for predicting no change", "least_change_taken_as_resolved": "4%"}, "mean coordination number": {"bar": "missed, with an error in a change of 13% (15% among films), against a bar of 10% and 69% for predicting no change", "least_change_taken_as_resolved": "17%"}}}, "density_g_per_cm3": {"mean": 3.894, "standard_error": 0.057, "cells": 6}, "youngs_modulus_gpa": {"mean": 140.766, "standard_error": 5.892, "cells": 6}, "refractive_index": {"mean": 1.779, "standard_error": 0.01, "cells": 4}, "static_dielectric_constant": {"mean": 10.391, "standard_error": 0.41, "cells": 4}, "tauc_gap_ev": {"mean": 5.499, "standard_error": 0.136, "cells": 4}, "mean_coordination": {"mean": 4.862, "standard_error": 0.046, "cells": 6}, "mean_bond_length_angstrom": {"mean": 1.865, "standard_error": 0.004, "cells": 6}, "formation_energy_ev_per_atom": {"mean": -3.229, "standard_error": 0.006, "cells": 6}, "reuss_lower_bound_on_youngs_modulus_gpa": 129.789, "neighbours": {"Al": {"O": {"number": 4.6, "median_distance_angstrom": 1.803}}, "O": {"Al": {"number": 1.891, "median_distance_angstrom": 1.803}, "Si": {"number": 0.271, "median_distance_angstrom": 1.633}, "Ta": {"number": 0.194, "median_distance_angstrom": 2.0}, "Zr": {"number": 0.533, "median_distance_angstrom": 2.155}}, "Si": {"O": {"number": 4.08, "median_distance_angstrom": 1.633}}, "Ta": {"O": {"number": 5.615, "median_distance_angstrom": 2.0}}, "Zr": {"O": {"number": 6.484, "median_distance_angstrom": 2.155}}}, "spectrum": {"note": "Near and below the gap it includes the defect states that so fast a quench leaves.", "photon_energy_ev": [4.5, 5.0, 5.5, 6.0, 6.5, 7.0, 7.5, 8.0, 8.5], "epsilon_2": [0.0, 0.003, 0.031, 0.217, 0.668, 1.441, 1.995, 2.159, 2.279]}, "notes_on_the_results": {"remarks": ["HSE06's highest filled and lowest empty levels at Γ, which may be a defect's, lie 5.18, 5.04, 5.68, 5.55 eV apart in the cells. It puts the six levels on each side of the gap 1.20 eV further apart, on average, than r²SCAN does.", "Tauc's line is fitted to the cells' mean r²SCAN spectrum of independent electrons, raised by that much, where α is 30,000 to 200,000 cm⁻¹. α first reaches 10,000 cm⁻¹ at 5.75 eV and 100,000 cm⁻¹ at 6.50 eV.", "The cells' own indices are 1.780, 1.776, 1.755, 1.805, and those cells' mean density is 3.921 g/cm³."]}, "run_times": ["melt and quench on the learned potential PET-MAD-S 1.6 (with VASP's single points, to correct its pressure), 6 runs (99 to 102 atoms): 5,661 to 11,420 s each on 4 vCPUs (AMD EPYC, Intel Xeon).", "r²SCAN+rVV10 relaxation in VASP, 6 runs (99 to 102 atoms): 194 to 878 s each on 16 vCPUs (AMD EPYC, Intel Xeon).", "r²SCAN response to a field in VASP, 4 runs (99 to 102 atoms): 740 to 1,770 s each on 16 vCPUs (AMD EPYC, Intel Xeon).", "r²SCAN+rVV10 force constants in VASP, 4 runs (99 to 102 atoms): 330 to 598 s each on 16 vCPUs (AMD EPYC, Intel Xeon).", "r²SCAN+rVV10 elastic constants in VASP, 6 runs (99 to 102 atoms): 740 to 987 s each on 16 vCPUs (AMD EPYC, Intel Xeon).", "HSE06 levels in VASP, 4 runs (99 to 102 atoms): 170 to 250 s each on 16 vCPUs (AMD EPYC, Intel Xeon).", "r²SCAN optical spectrum in VASP, 4 runs (99 to 102 atoms): 388 to 690 s each on 16 vCPUs (AMD EPYC, Intel Xeon)."]}